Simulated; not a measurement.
{"fragment": "CH3C(CH2)CH2", "formula": "C4H7", "face": "Ru(10-15)", "about": "Part of a network of reactions for the thermal atomic layer deposition of Ru on itself. The slab was cut from the crystal at rev-vdW-DF2's lattice (a = 2.711, c = 4.276 Å), and is 7.2 Å thick, with its lowest 50% of atoms held. It has narrow (0001) terraces, between steps of both close-packed sorts. In rev-vdW-DF2's tests of this slab with Cl, CO and an adatom, a finer k-mesh than the energies' moved an energy of adsorption by up to 0.01 eV (0.6%), a wider cell (where the site was the same) by 0.01 eV (0.6%), and more held layers by 0.13 eV (7.0%), where the percentages are of those energies' mean size.", "method": "Plane-wave PAW DFT. rev-vdW-DF2 made the structures and vibrations, from starts that learned potentials proposed, and r²SCAN+rVV10, optB88-vdW and RPBE are single points on those structures. optB88-vdW is close kin to rev-vdW-DF2, so their agreement shows little, and RPBE has no dispersion, so it binds large fragments too weakly. A star marks what is adsorbed. Each fragment is alone in its cell on a clean face, where a film that grows is crowded and rough. Energies are electronic, with no zero-point energy unless they say so. The slab is Ru80, with its lowest 40 atoms held, in a cell of 1.35 nm² by 25 Å, with a dipole correction. Its k-mesh is 2×2 shifted for structures and 3×3 for energies, which are extrapolated from a Gaussian smearing of 0.2 eV. Each energy had a search for lower electronic states. rev-vdW-DF2's also tested for a magnet, and the other methods have spin only where it found one. Free molecules and solids were relaxed in rev-vdW-DF2 too, in cells and meshes of their own, and each method has one cutoff for them and the slab. Atoms count as bonded within 1.22 times the sum of their covalent radii plus 0.1 Å, and hollows of different stacking aren't told apart. Wavenumbers are with the slab held still, so by the reduced mass the stretch of a bond to one of its atoms is too low, by up to about half where that atom is much the lighter.", "search": "The learned potential PET-MAD relaxed 112 starts, which were made by docking it at random sites. It then tried 64 changes to the lowest. Another learned potential relaxed 144 more starts. DFT relaxed 5 of the proposed structures.", "known_errors": ["Against 9 binding energies of H, O and small molecules on Ru, Rh and Ir, derived from measurements, the mean absolute error was 0.33 eV (29% of the mean size) in rev-vdW-DF2, 0.49 (43%) in r²SCAN+rVV10, 0.33 (29%) in optB88-vdW and 0.29 (25%) in RPBE. In rev-vdW-DF2, all of them were too strong. RPBE's error is mostly that of NH₃ and two alkanes, which it binds too weakly or not at all. In rev-vdW-DF2, 7 differences between them of over 0.2 eV (0.61 on average) were 25% off, and 100% had the right sign. So rev-vdW-DF2 missed our pass mark (0.2 eV and 25%, with differences under 50% off and 85% right in sign). Trends between faces are barely tested. No measured case had a halogen, a precursor or a large ligand, or was on Mo or a compound.", "A random 75 early fragments were searched again, about three times as hard and from another seed. In rev-vdW-DF2 that found a state over 0.1 eV lower (3% of a mean formation energy) in 6 of them, by at most 0.8 eV. The larger ones among them had had about 50 to 65 starts on PET-MAD, where later ones have 112."], "first_starts_that_became_something_else_on_PET-MAD": {"CH3C(CH)CH2* + H*": 1}, "formation_energy_eV": {"reaction": "4 CH4(g) → CH3C(CH2)CH2* + 4.5 H2(g)", "rev-vdW-DF2": 1.53, "r²SCAN+rVV10": 1.66, "optB88-vdW": 1.57, "RPBE": 2.99, "range": "1.46 eV, 75% of their mean size (0.13 eV without RPBE)", "signs": "agree"}, "in_rev-vdW-DF2": {"bonded": "C to 2 Ru (×2); C to 1 Ru", "bonds_to_the_slab_Å": {"C1–Ru(s)": [2.27, 2.42], "C4–Ru(s)": [2.13], "C5–Ru(s)": [2.27, 2.42]}, "own_bonds_Å": {"C1–C4": 1.45, "C4–C5": 1.45, "C4–C8": 1.5}, "bader_charge_e": -0.34, "bader_charges_e": {"C1": -0.23, "C4": -0.07, "C5": -0.23, "C8": 0.03}, "work_function_eV": {"clean": 4.87, "with_it": 4.45}, "d_band_centre_of_the_bonded_atoms_when_clean_eV": -1.32, "largest_move_of_a_slab_atom_Å": 0.06, "wavenumbers_cm-1": "65 80 130 194 222 307 329 387 402 522 673 684 777 853 915 955 989 1000 1010 1277 1294 1354 1378 1388 1419 1427 2833 2835 2909 2974 3000 3041 3042", "poses_and_their_eV_above_it_on_the_structures_mesh": [["C to 2 Ru (×2); C to 1 Ru", 0.0], ["C to 1 Ru (×2)", 0.03], ["C to 2 Ru (×2); C to 1 Ru", 0.04], ["C to 1 Ru (×2)", 0.09], ["C to 2 Ru (×2); C to 1 Ru", 0.16]], "structure_Å": "C1 0.00 0.00 1.77; H2 -1.08 -0.10 1.93; H3 0.42 0.97 2.13; C4 0.85 -1.15 2.01; C5 0.27 -2.46 1.77; H6 0.89 -3.32 2.13; H7 -0.81 -2.60 1.94; C8 2.24 -1.00 2.56; H9 2.20 -1.00 3.67; H10 2.70 -0.06 2.24; H11 2.89 -1.83 2.25; Ru(s) 0.52 -1.19 -0.09; Ru(s) 0.24 1.50 -0.11; Ru(s) 0.82 -3.88 -0.11"}, "run_times": ["a search for a fragment's poses with the learned potential PET-MAD (91 atoms): 454 s on 16 vCPUs (AMD EPYC).", "relaxations with a learned potential, and not DFT (91 atoms): 30 s on one shared H100.", "rev-vdW-DF2 relaxation of a slab, 6 runs (80 to 91 atoms): 45 to 339 s each on 16 vCPUs (AMD EPYC).", "rev-vdW-DF2 single point on a slab, with a search for lower electronic states, 4 runs (80 to 91 atoms): 31 to 593 s each on 16 vCPUs (AMD EPYC, Intel Xeon).", "r²SCAN+rVV10 single point on a slab, with a search for lower electronic states, 2 runs (80 to 91 atoms): 170 to 245 s each on 16 vCPUs (AMD EPYC).", "optB88-vdW single point on a slab, with a search for lower electronic states, 2 runs (80 to 91 atoms): 45 to 90 s each on 16 vCPUs (AMD EPYC).", "RPBE single point on a slab, with a search for lower electronic states, 2 runs (80 to 91 atoms): 39 to 65 s each on 16 vCPUs (AMD EPYC).", "rev-vdW-DF2 force constants of an adsorbate by finite differences in the DFT code, 2 runs (91 atoms): 971 to 2,365 s each on 16 vCPUs (Intel Xeon)."]}